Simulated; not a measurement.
{"material": "amorphous Lu₀.₉Si₀.₁O₁.₅₅ on GaN", "family": "amorphous insulators on GaN and silicon carbide", "design": {"channel": "GaN", "host": "Lu", "guest": "Si", "share": 0.1, "nitrogen": 0}, "what": "one periodic stack of amorphous Lu₀.₉Si₀.₁O₁.₅₅ and GaN(0001), with two interfaces", "formula": "Ga120Lu36H18N120O71Si4", "method": "Quenched from the melt with the learned potential PET-MAD, and partly relaxed in r²SCAN with the channel's inner planes held. The barriers use this stack's line-up, HSE06 edges for the channel, and dielectric-dependent PBE0 edges for the vibrating glass. The channel is two mirrored halves, whose backs are capped with hydrogen and face each other across a gap.", "check_against_measurements": {"summary": "Barriers for holes were compared with 18 photoemission values from three groups, mostly of simple oxides on GaN. A change of insulator within one group's values was 0.63 eV off, against 1.03 eV for predicting no change, but among the metal oxides alone it was hardly better than predicting no change. Barriers for electrons failed the same check (1.6 eV off, no better than no change), and oxynitrides, the interface's own dipole and the other properties are unchecked.", "properties": {"barrier for holes": {"bar": "missed, with an error in a change of 0.63 eV, where 0.5 was allowed and predicting no change gives 1.03", "least_change_taken_as_resolved": "0.65 eV"}}, "failed": {"barrier for electrons": "an error in a change of 1.63 eV, against a bar of 0.50 and 1.60 for predicting no change"}}, "known_limit": "Against 12 measured cases on GaN and SiC, ten of this method's conduction edges were within about 0.8 eV, as often high as low. MgO's was about 3 eV too low, and that of an oxide of Al and Ti 1.5 eV too high. So a change in the barrier for electrons between insulators was no better than predicting none.", "caveats": ["By our own rule, a cell is partly crystallised if its cations' strongest Bragg peak is over half a perfect crystal's. Glassy ones have 0.15 to 0.4 of it, and some lie between.", "The hybrid's gaps of these glasses can miss those of real films by about 2 eV either way. Silica's is 9.9 eV against a measured 8.9 (Afanas'ev and Stesmans, 2000), and MgO's barriers on GaN are 2.3 eV for holes and 0.1 for electrons, against a measured 1.2 and 2.8 (Supardan and colleagues, 2019)."], "quench_ps": 13.8, "partly_crystallised": false, "strongest_bragg_peak_of_the_cations": 0.288, "barriers_ev": {"electrons": 1.777, "holes": 0.948}, "r2scan_gap_at_one_k_point_ev": 2.387, "largest_force_left_ev_angstrom": 0.07, "structure_from_learned_potential": {"lattice_angstrom": [[9.567, 5.524, 0.0], [-9.567, 5.524, 0.0], [0.0, 0.0, 44.703]], "sites_fractional": [["Ga", 0.0023, 0.5015, 0.6251], ["Ga", 0.1685, 0.8408, 0.6257], ["Ga", 0.0003, 0.005, 0.6267], ["Ga", 0.1657, 0.3344, 0.627], ["Ga", 0.331, 0.666, 0.6267], ["Ga", 0.336, 0.1722, 0.6264], ["Ga", 0.5038, 0.5086, 0.6275], ["Ga", 0.6641, 0.8382, 0.6268], ["Ga", 0.4994, 0.0033, 0.6263], ["Ga", 0.6674, 0.3362, 0.6291], ["Ga", 0.8375, 0.6765, 0.6264], ["Ga", 0.8331, 0.1678, 0.632], ["N", 0.1673, 0.6721, 0.6129], ["N", 0.3359, 0.0061, 0.612], ["N", 0.1704, 0.1721, 0.613], ["N", 0.3333, 0.5014, 0.6131], ["N", 0.4944, 0.8348, 0.613], ["N", 0.5033, 0.3391, 0.6138], ["N", 0.6697, 0.6735, 0.6125], ["N", 0.8319, 0.0047, 0.6137], ["N", 0.6683, 0.1695, 0.6149], ["N", 0.8342, 0.5039, 0.6143], ["N", 0.0034, 0.8401, 0.6121], ["N", 0.9968, 0.3314, 0.6133], ["Ga", 0.1671, 0.6675, 0.569], ["Ga", 0.334, 0.0009, 0.5687], ["Ga", 0.1674, 0.1674, 0.5692], ["Ga", 0.3334, 0.4997, 0.5694], ["Ga", 0.4993, 0.8333, 0.5692], ["Ga", 0.5009, 0.3343, 0.5698], ["Ga", 0.667, 0.6676, 0.5692], ["Ga", 0.8331, 0.0013, 0.57], ["Ga", 0.668, 0.1673, 0.5703], ["Ga", 0.8328, 0.5002, 0.5697], ["Ga", 0.0003, 0.8342, 0.5689], ["Ga", 0.9988, 0.3316, 0.5696], ["N", 0.0, 0.5, 0.5552], ["N", 0.1667, 0.8333, 0.5552], ["N", 0.0, 0.0, 0.5552], ["N", 0.1667, 0.3333, 0.5552], ["N", 0.3333, 0.6667, 0.5552], ["N", 0.3333, 0.1667, 0.5552], ["N", 0.5, 0.5, 0.5552], ["N", 0.6667, 0.8333, 0.5552], ["N", 0.5, 0.0, 0.5552], ["N", 0.6667, 0.3333, 0.5552], ["N", 0.8333, 0.6667, 0.5552], ["N", 0.8333, 0.1667, 0.5552], ["Ga", 0.0, 0.5, 0.5114], ["Ga", 0.1667, 0.8333, 0.5114], ["Ga", 0.0, 0.0, 0.5114], ["Ga", 0.1667, 0.3333, 0.5114], ["Ga", 0.3333, 0.6667, 0.5114], ["Ga", 0.3333, 0.1667, 0.5114], ["Ga", 0.5, 0.5, 0.5114], ["Ga", 0.6667, 0.8333, 0.5114], ["Ga", 0.5, 0.0, 0.5114], ["Ga", 0.6667, 0.3333, 0.5114], ["Ga", 0.8333, 0.6667, 0.5114], ["Ga", 0.8333, 0.1667, 0.5114], ["N", 0.1667, 0.6667, 0.4971], ["N", 0.3333, 1.0, 0.4971], ["N", 0.1667, 0.1667, 0.4971], ["N", 0.3333, 0.5, 0.4971], ["N", 0.5, 0.8333, 0.4971], ["N", 0.5, 0.3333, 0.4971], ["N", 0.6667, 0.6667, 0.4971], ["N", 0.8333, 1.0, 0.4971], ["N", 0.6667, 0.1667, 0.4971], ["N", 0.8333, 0.5, 0.4971], ["N", 0.0, 0.8333, 0.4971], ["N", 1.0, 0.3333, 0.4971], ["Ga", 0.1667, 0.6667, 0.4534], ["Ga", 0.3333, 1.0, 0.4534], ["Ga", 0.1667, 0.1667, 0.4534], ["Ga", 0.3333, 0.5, 0.4534], ["Ga", 0.5, 0.8333, 0.4534], ["Ga", 0.5, 0.3333, 0.4534], ["Ga", 0.6667, 0.6667, 0.4534], ["Ga", 0.8333, 1.0, 0.4534], ["Ga", 0.6667, 0.1667, 0.4534], ["Ga", 0.8333, 0.5, 0.4534], ["Ga", 0.0, 0.8333, 0.4534], ["Ga", 1.0, 0.3333, 0.4534], ["N", 0.0, 0.5, 0.439], ["N", 0.1667, 0.8333, 0.439], ["N", 0.0, 0.0, 0.439], ["N", 0.1667, 0.3333, 0.439], ["N", 0.3333, 0.6667, 0.439], ["N", 0.3333, 0.1667, 0.439], ["N", 0.5, 0.5, 0.439], ["N", 0.6667, 0.8333, 0.439], ["N", 0.5, 0.0, 0.439], ["N", 0.6667, 0.3333, 0.439], ["N", 0.8333, 0.6667, 0.439], ["N", 0.8333, 0.1667, 0.439], ["Ga", 0.0, 0.5, 0.3953], ["Ga", 0.1667, 0.8333, 0.3953], ["Ga", 0.0, 0.0, 0.3953], ["Ga", 0.1667, 0.3333, 0.3953], ["Ga", 0.3333, 0.6667, 0.3953], ["Ga", 0.3333, 0.1667, 0.3953], ["Ga", 0.5, 0.5, 0.3953], ["Ga", 0.6667, 0.8333, 0.3953], ["Ga", 0.5, 0.0, 0.3953], ["Ga", 0.6667, 0.3333, 0.3953], ["Ga", 0.8333, 0.6667, 0.3953], ["Ga", 0.8333, 0.1667, 0.3953], ["N", 0.1667, 0.6667, 0.3809], ["N", 0.3333, 1.0, 0.3809], ["N", 0.1667, 0.1667, 0.3809], ["N", 0.3333, 0.5, 0.3809], ["N", 0.5, 0.8333, 0.3809], ["N", 0.5, 0.3333, 0.3809], ["N", 0.6667, 0.6667, 0.3809], ["N", 0.8333, 1.0, 0.3809], ["N", 0.6667, 0.1667, 0.3809], ["N", 0.8333, 0.5, 0.3809], ["N", 0.0, 0.8333, 0.3809], ["N", 1.0, 0.3333, 0.3809], ["H", 0.3333, 1.0, 0.3581], ["H", 0.1667, 0.1667, 0.3581], ["H", 0.3333, 0.5, 0.3581], ["H", 0.5, 0.8333, 0.3581], ["H", 0.6667, 0.6667, 0.3581], ["H", 0.6667, 0.1667, 0.3581], ["H", 0.8333, 0.5, 0.3581], ["H", 0.0, 0.8333, 0.3581], ["H", 1.0, 0.3333, 0.3581], ["Ga", 0.9966, 0.4948, 0.9996], ["Ga", 0.1668, 0.833, 0.9997], ["Ga", 0.9997, 0.996, 0.999], ["Ga", 0.1611, 0.3278, 0.0029], ["Ga", 0.33, 0.6641, 0.0028], ["Ga", 0.3355, 0.1689, 0.9976], ["Ga", 0.4935, 0.4991, 0.0027], ["Ga", 0.6655, 0.8304, 0.0001], ["Ga", 0.4988, 0.9971, 0.9988], ["Ga", 0.6653, 0.3322, 0.9996], ["Ga", 0.8328, 0.6624, 0.0015], ["Ga", 0.8307, 0.1617, 0.9996], ["N", 0.1626, 0.6645, 0.0142], ["N", 0.3336, 0.0009, 0.0132], ["N", 0.1666, 0.1632, 0.0138], ["N", 0.3271, 0.4966, 0.0162], ["N", 0.4984, 0.8304, 0.0146], ["N", 0.499, 0.3336, 0.0139], ["N", 0.6641, 0.6631, 0.0144], ["N", 0.8338, 0.9976, 0.014], ["N", 0.6647, 0.1641, 0.0135], ["N", 0.8314, 0.4956, 0.0149], ["N", 0.0004, 0.8318, 0.0144], ["N", 0.9949, 0.3285, 0.0147], ["Ga", 0.1655, 0.6665, 0.0582], ["Ga", 0.3337, 0.0005, 0.0574], ["Ga", 0.167, 0.1655, 0.0578], ["Ga", 0.3326, 0.4997, 0.0594], ["Ga", 0.5005, 0.8337, 0.0583], ["Ga", 0.4998, 0.3326, 0.0579], ["Ga", 0.6667, 0.6666, 0.0583], ["Ga", 0.834, 0.9999, 0.0578], ["Ga", 0.6665, 0.1663, 0.0576], ["Ga", 0.833, 0.4991, 0.0582], ["Ga", 0.0006, 0.8337, 0.058], ["Ga", 0.9987, 0.3327, 0.0584], ["N", 0.0, 0.5, 0.0724], ["N", 0.1667, 0.8333, 0.0724], ["N", 0.0, 0.0, 0.0724], ["N", 0.1667, 0.3333, 0.0724], ["N", 0.3333, 0.6667, 0.0724], ["N", 0.3333, 0.1667, 0.0724], ["N", 0.5, 0.5, 0.0724], ["N", 0.6667, 0.8333, 0.0724], ["N", 0.5, 0.0, 0.0724], ["N", 0.6667, 0.3333, 0.0724], ["N", 0.8333, 0.6667, 0.0724], ["N", 0.8333, 0.1667, 0.0724], ["Ga", 0.0, 0.5, 0.1162], ["Ga", 0.1667, 0.8333, 0.1162], ["Ga", 0.0, 0.0, 0.1162], ["Ga", 0.1667, 0.3333, 0.1162], ["Ga", 0.3333, 0.6667, 0.1162], ["Ga", 0.3333, 0.1667, 0.1162], ["Ga", 0.5, 0.5, 0.1162], ["Ga", 0.6667, 0.8333, 0.1162], ["Ga", 0.5, 0.0, 0.1162], ["Ga", 0.6667, 0.3333, 0.1162], ["Ga", 0.8333, 0.6667, 0.1162], ["Ga", 0.8333, 0.1667, 0.1162], ["N", 0.1667, 0.6667, 0.1305], ["N", 0.3333, 1.0, 0.1305], ["N", 0.1667, 0.1667, 0.1305], ["N", 0.3333, 0.5, 0.1305], ["N", 0.5, 0.8333, 0.1305], ["N", 0.5, 0.3333, 0.1305], ["N", 0.6667, 0.6667, 0.1305], ["N", 0.8333, 1.0, 0.1305], ["N", 0.6667, 0.1667, 0.1305], ["N", 0.8333, 0.5, 0.1305], ["N", 0.0, 0.8333, 0.1305], ["N", 1.0, 0.3333, 0.1305], ["Ga", 0.1667, 0.6667, 0.1743], ["Ga", 0.3333, 1.0, 0.1743], ["Ga", 0.1667, 0.1667, 0.1743], ["Ga", 0.3333, 0.5, 0.1743], ["Ga", 0.5, 0.8333, 0.1743], ["Ga", 0.5, 0.3333, 0.1743], ["Ga", 0.6667, 0.6667, 0.1743], ["Ga", 0.8333, 1.0, 0.1743], ["Ga", 0.6667, 0.1667, 0.1743], ["Ga", 0.8333, 0.5, 0.1743], ["Ga", 0.0, 0.8333, 0.1743], ["Ga", 1.0, 0.3333, 0.1743], ["N", 0.0, 0.5, 0.1886], ["N", 0.1667, 0.8333, 0.1886], ["N", 0.0, 0.0, 0.1886], ["N", 0.1667, 0.3333, 0.1886], ["N", 0.3333, 0.6667, 0.1886], ["N", 0.3333, 0.1667, 0.1886], ["N", 0.5, 0.5, 0.1886], ["N", 0.6667, 0.8333, 0.1886], ["N", 0.5, 0.0, 0.1886], ["N", 0.6667, 0.3333, 0.1886], ["N", 0.8333, 0.6667, 0.1886], ["N", 0.8333, 0.1667, 0.1886], ["Ga", 0.0, 0.5, 0.2324], ["Ga", 0.1667, 0.8333, 0.2324], ["Ga", 0.0, 0.0, 0.2324], ["Ga", 0.1667, 0.3333, 0.2324], ["Ga", 0.3333, 0.6667, 0.2324], ["Ga", 0.3333, 0.1667, 0.2324], ["Ga", 0.5, 0.5, 0.2324], ["Ga", 0.6667, 0.8333, 0.2324], ["Ga", 0.5, 0.0, 0.2324], ["Ga", 0.6667, 0.3333, 0.2324], ["Ga", 0.8333, 0.6667, 0.2324], ["Ga", 0.8333, 0.1667, 0.2324], ["N", 0.1667, 0.6667, 0.2467], ["N", 0.3333, 1.0, 0.2467], ["N", 0.1667, 0.1667, 0.2467], ["N", 0.3333, 0.5, 0.2467], ["N", 0.5, 0.8333, 0.2467], ["N", 0.5, 0.3333, 0.2467], ["N", 0.6667, 0.6667, 0.2467], ["N", 0.8333, 1.0, 0.2467], ["N", 0.6667, 0.1667, 0.2467], ["N", 0.8333, 0.5, 0.2467], ["N", 0.0, 0.8333, 0.2467], ["N", 1.0, 0.3333, 0.2467], ["H", 0.3333, 1.0, 0.2695], ["H", 0.1667, 0.1667, 0.2695], ["H", 0.3333, 0.5, 0.2695], ["H", 0.5, 0.8333, 0.2695], ["H", 0.6667, 0.6667, 0.2695], ["H", 0.6667, 0.1667, 0.2695], ["H", 0.8333, 0.5, 0.2695], ["H", 0.0, 0.8333, 0.2695], ["H", 1.0, 0.3333, 0.2695], ["Lu", 0.1195, 0.4789, 0.8811], ["Lu", 0.482, 0.6239, 0.8855], ["O", 0.6756, 0.3411, 0.6709], ["O", 0.8354, 0.971, 0.9066], ["O", 0.0139, 0.9977, 0.9573], ["O", 0.8493, 0.3781, 0.7267], ["O", 0.313, 0.6308, 0.9607], ["O", 0.1943, 0.8869, 0.6667], ["Si", 0.1591, 0.4922, 0.6811], ["O", 0.3692, 0.3672, 0.7317], ["O", 0.4528, 0.587, 0.7865], ["Lu", 0.5018, 0.141, 0.8795], ["O", 0.626, 0.4536, 0.7981], ["Lu", 0.7209, 0.9165, 0.7507], ["O", 0.634, 0.5988, 0.9081], ["O", 0.3622, 0.1694, 0.8381], ["Lu", 0.5328, 0.3898, 0.9334], ["O", 0.8564, 0.7266, 0.8376], ["O", 0.3922, 0.0893, 0.7878], ["O", 0.8316, 0.8418, 0.7837], ["O", 0.1782, 0.8321, 0.9574], ["Si", 0.3024, 0.486, 0.9486], ["Lu", 0.2967, 0.567, 0.8152], ["Si", 0.2635, 0.0601, 0.8114], ["O", 0.8461, 0.4927, 0.9062], ["O", 0.9022, 0.1347, 0.7578], ["O", 0.678, 0.8306, 0.9596], ["Lu", 0.4166, 0.9348, 0.759], ["O", 0.8466, 0.9051, 0.714], ["O", 0.5418, 0.2455, 0.7304], ["Lu", 0.2556, 0.2482, 0.8664], ["O", 0.4417, 0.2885, 0.8934], ["O", 0.1236, 0.0845, 0.7224], ["O", 0.8333, 0.1558, 0.9574], ["O", 0.3341, 0.7422, 0.7349], ["O", 0.167, 0.0953, 0.7892], ["O", 0.4446, 0.4879, 0.9608], ["O", 0.8631, 0.7027, 0.6674], ["Lu", 0.8145, 0.3202, 0.9319], ["Lu", 0.8371, 0.5467, 0.8621], ["Lu", 0.342, 0.8094, 0.9315], ["O", 0.9443, 0.2596, 0.8183], ["O", 0.1529, 0.4819, 0.7167], ["Lu", 0.5035, 0.3658, 0.6968], ["O", 0.1678, 0.9083, 0.8276], ["Lu", 0.5621, 0.8836, 0.8307], ["O", 0.1627, 0.5007, 0.7772], ["O", 0.9859, 0.8087, 0.9016], ["O", 0.1656, 0.3428, 0.9604], ["O", 0.9592, 0.2862, 0.8964], ["Lu", 0.4726, 0.8175, 0.6966], ["Lu", 0.1149, 0.6399, 0.7475], ["O", 0.7889, 0.9885, 0.841], ["Lu", 0.0339, 0.8887, 0.6997], ["Lu", 0.926, 0.9248, 0.8677], ["O", 0.6712, 0.1468, 0.9025], ["Lu", 0.1973, 0.0139, 0.9308], ["O", 0.3364, 0.7488, 0.8399], ["O", 0.9253, 0.5718, 0.7776], ["O", 0.0156, 0.0257, 0.6665], ["O", 0.5014, 0.8077, 0.9037], ["Lu", 0.9298, 0.331, 0.7746], ["O", 0.1511, 0.3481, 0.6687], ["O", 0.3012, 0.6356, 0.669], ["Lu", 0.1982, 0.7921, 0.863], ["O", 0.5631, 0.8989, 0.7848], ["Lu", 0.6557, 0.6534, 0.8063], ["O", 0.7168, 0.2621, 0.7812], ["Lu", 0.0002, 0.6531, 0.9332], ["O", 0.1335, 0.123, 0.9017], ["O", 0.5964, 0.994, 0.7258], ["O", 0.3205, 0.9585, 0.8982], ["Si", 0.3375, 0.0148, 0.6813], ["O", 0.6271, 0.828, 0.6665], ["Lu", 0.996, 0.7765, 0.7943], ["O", 0.3178, 0.9961, 0.717], ["O", 0.9836, 0.4812, 0.9588], ["O", 0.5737, 0.0728, 0.8421], ["O", 0.0269, 0.5042, 0.667], ["O", 0.1704, 0.6647, 0.9044], ["Lu", 0.3555, 0.5473, 0.7443], ["O", 0.8469, 0.6644, 0.9608], ["Lu", 0.005, 0.1602, 0.9303], ["Lu", 0.9572, 0.0788, 0.8037], ["O", 0.1877, 0.8268, 0.7717], ["O", 0.2664, 0.4448, 0.8548], ["O", 0.7129, 0.3335, 0.8526], ["O", 0.5, 0.9709, 0.9583], ["O", 0.8292, 0.1674, 0.6736], ["Lu", 0.798, 0.779, 0.9313], ["O", 0.5538, 0.6855, 0.8424], ["O", 0.5239, 0.5253, 0.6678], ["O", 0.2942, 0.4805, 0.9126], ["O", 0.361, 0.1651, 0.6689], ["O", 0.0737, 0.0949, 0.8434], ["Lu", 0.6623, 0.9776, 0.93], ["O", 0.556, 0.7156, 0.7256], ["O", 0.0094, 0.6999, 0.7174], ["O", 0.6598, 0.3339, 0.9581], ["O", 0.4722, 0.9995, 0.6697], ["Lu", 0.6863, 0.1942, 0.7043], ["Lu", 0.8046, 0.1888, 0.8566], ["Lu", 0.5835, 0.252, 0.8137], ["O", 0.3487, 0.1849, 0.9563], ["Lu", 0.9852, 0.1373, 0.7008], ["O", 0.6965, 0.535, 0.7167], ["Lu", 0.3032, 0.1616, 0.7469], ["Lu", 0.868, 0.5318, 0.6917], ["O", 0.037, 0.5786, 0.852], ["Lu", 0.7177, 0.4327, 0.7564], ["Lu", 0.6922, 0.708, 0.6927]]}, "structure_after_r2scan": {"lattice_angstrom": [[9.567, 5.524, 0.0], [-9.567, 5.524, 0.0], [0.0, 0.0, 44.703]], "sites_fractional": [["Ga", 0.0046, 0.4992, 0.6254], ["Ga", 0.1698, 0.8389, 0.6255], ["Ga", 0.0018, 0.0028, 0.6271], ["Ga", 0.1675, 0.332, 0.6269], ["Ga", 0.3326, 0.6639, 0.6266], ["Ga", 0.3377, 0.17, 0.6267], ["Ga", 0.5052, 0.5059, 0.6277], ["Ga", 0.6664, 0.8354, 0.6271], ["Ga", 0.5012, 0.0009, 0.6263], ["Ga", 0.6681, 0.3335, 0.6293], ["Ga", 0.8392, 0.6741, 0.6266], ["Ga", 0.8353, 0.1659, 0.6321], ["N", 0.1688, 0.6703, 0.6129], ["N", 0.3379, 0.0045, 0.612], ["N", 0.1719, 0.1696, 0.6131], ["N", 0.3351, 0.4997, 0.6129], ["N", 0.4966, 0.8328, 0.613], ["N", 0.5044, 0.3367, 0.6137], ["N", 0.6713, 0.671, 0.6125], ["N", 0.8336, 0.0027, 0.6137], ["N", 0.6699, 0.1673, 0.6148], ["N", 0.8362, 0.5015, 0.6144], ["N", 0.0047, 0.8383, 0.612], ["N", 0.9989, 0.3296, 0.6131], ["Ga", 0.1672, 0.6674, 0.5692], ["Ga", 0.3343, 0.001, 0.5689], ["Ga", 0.1675, 0.1671, 0.5695], ["Ga", 0.3337, 0.4996, 0.5695], ["Ga", 0.4995, 0.8332, 0.5694], ["Ga", 0.5009, 0.3341, 0.57], ["Ga", 0.6672, 0.6674, 0.5695], ["Ga", 0.8333, 0.0011, 0.5702], ["Ga", 0.6682, 0.1672, 0.5705], ["Ga", 0.8331, 0.5, 0.57], ["Ga", 0.0003, 0.8342, 0.569], ["Ga", 0.9989, 0.3314, 0.5698], ["N", 0.0, 0.5, 0.5552], ["N", 0.1667, 0.8333, 0.5552], ["N", 0.0, 0.0, 0.5552], ["N", 0.1667, 0.3333, 0.5552], ["N", 0.3333, 0.6667, 0.5552], ["N", 0.3333, 0.1667, 0.5552], ["N", 0.5, 0.5, 0.5552], ["N", 0.6667, 0.8333, 0.5552], ["N", 0.5, 0.0, 0.5552], ["N", 0.6667, 0.3333, 0.5552], ["N", 0.8333, 0.6667, 0.5552], ["N", 0.8333, 0.1667, 0.5552], ["Ga", 0.0, 0.5, 0.5114], ["Ga", 0.1667, 0.8333, 0.5114], ["Ga", 0.0, 0.0, 0.5114], ["Ga", 0.1667, 0.3333, 0.5114], ["Ga", 0.3333, 0.6667, 0.5114], ["Ga", 0.3333, 0.1667, 0.5114], ["Ga", 0.5, 0.5, 0.5114], ["Ga", 0.6667, 0.8333, 0.5114], ["Ga", 0.5, 0.0, 0.5114], ["Ga", 0.6667, 0.3333, 0.5114], ["Ga", 0.8333, 0.6667, 0.5114], ["Ga", 0.8333, 0.1667, 0.5114], ["N", 0.1667, 0.6667, 0.4971], ["N", 0.3333, 1.0, 0.4971], ["N", 0.1667, 0.1667, 0.4971], ["N", 0.3333, 0.5, 0.4971], ["N", 0.5, 0.8333, 0.4971], ["N", 0.5, 0.3333, 0.4971], ["N", 0.6667, 0.6667, 0.4971], ["N", 0.8333, 1.0, 0.4971], ["N", 0.6667, 0.1667, 0.4971], ["N", 0.8333, 0.5, 0.4971], ["N", 0.0, 0.8333, 0.4971], ["N", 1.0, 0.3333, 0.4971], ["Ga", 0.1667, 0.6667, 0.4534], ["Ga", 0.3333, 1.0, 0.4534], ["Ga", 0.1667, 0.1667, 0.4534], ["Ga", 0.3333, 0.5, 0.4534], ["Ga", 0.5, 0.8333, 0.4534], ["Ga", 0.5, 0.3333, 0.4534], ["Ga", 0.6667, 0.6667, 0.4534], ["Ga", 0.8333, 1.0, 0.4534], ["Ga", 0.6667, 0.1667, 0.4534], ["Ga", 0.8333, 0.5, 0.4534], ["Ga", 0.0, 0.8333, 0.4534], ["Ga", 1.0, 0.3333, 0.4534], ["N", 0.0, 0.5, 0.439], ["N", 0.1667, 0.8333, 0.439], ["N", 0.0, 0.0, 0.439], ["N", 0.1667, 0.3333, 0.439], ["N", 0.3333, 0.6667, 0.439], ["N", 0.3333, 0.1667, 0.439], ["N", 0.5, 0.5, 0.439], ["N", 0.6667, 0.8333, 0.439], ["N", 0.5, 0.0, 0.439], ["N", 0.6667, 0.3333, 0.439], ["N", 0.8333, 0.6667, 0.439], ["N", 0.8333, 0.1667, 0.439], ["Ga", 0.0, 0.5, 0.3953], ["Ga", 0.1667, 0.8333, 0.3953], ["Ga", 0.0, 0.0, 0.3953], ["Ga", 0.1667, 0.3333, 0.3953], ["Ga", 0.3333, 0.6667, 0.3953], ["Ga", 0.3333, 0.1667, 0.3953], ["Ga", 0.5, 0.5, 0.3953], ["Ga", 0.6667, 0.8333, 0.3953], ["Ga", 0.5, 0.0, 0.3953], ["Ga", 0.6667, 0.3333, 0.3953], ["Ga", 0.8333, 0.6667, 0.3953], ["Ga", 0.8333, 0.1667, 0.3953], ["N", 0.1667, 0.6667, 0.3809], ["N", 0.3333, 1.0, 0.3809], ["N", 0.1667, 0.1667, 0.3809], ["N", 0.3333, 0.5, 0.3809], ["N", 0.5, 0.8333, 0.3809], ["N", 0.5, 0.3333, 0.3809], ["N", 0.6667, 0.6667, 0.3809], ["N", 0.8333, 1.0, 0.3809], ["N", 0.6667, 0.1667, 0.3809], ["N", 0.8333, 0.5, 0.3809], ["N", 0.0, 0.8333, 0.3809], ["N", 1.0, 0.3333, 0.3809], ["H", 0.3333, 1.0, 0.3581], ["H", 0.1667, 0.1667, 0.3581], ["H", 0.3333, 0.5, 0.3581], ["H", 0.5, 0.8333, 0.3581], ["H", 0.6667, 0.6667, 0.3581], ["H", 0.6667, 0.1667, 0.3581], ["H", 0.8333, 0.5, 0.3581], ["H", 0.0, 0.8333, 0.3581], ["H", 1.0, 0.3333, 0.3581], ["Ga", 0.9967, 0.4961, 0.9989], ["Ga", 0.1654, 0.8324, 0.9997], ["Ga", 0.9992, 0.9962, 0.9991], ["Ga", 0.1603, 0.3278, 0.0029], ["Ga", 0.3299, 0.6642, 0.0041], ["Ga", 0.3347, 0.1679, 0.9976], ["Ga", 0.4935, 0.4987, 0.0033], ["Ga", 0.6655, 0.8319, 0.0008], ["Ga", 0.4981, 0.9976, 0.999], ["Ga", 0.6654, 0.3335, 0.9986], ["Ga", 0.8326, 0.6626, 0.0011], ["Ga", 0.8305, 0.163, 0.9994], ["N", 0.162, 0.6647, 0.0145], ["N", 0.3326, 0.0002, 0.0134], ["N", 0.1666, 0.1636, 0.014], ["N", 0.3267, 0.496, 0.0168], ["N", 0.4984, 0.8314, 0.0151], ["N", 0.4993, 0.333, 0.014], ["N", 0.6643, 0.6637, 0.0146], ["N", 0.8344, 0.9996, 0.0143], ["N", 0.6645, 0.1655, 0.0132], ["N", 0.8312, 0.4958, 0.0147], ["N", 0.9996, 0.8318, 0.0145], ["N", 0.9949, 0.33, 0.0146], ["Ga", 0.1648, 0.6664, 0.0581], ["Ga", 0.3334, 0.0003, 0.0573], ["Ga", 0.167, 0.1655, 0.0577], ["Ga", 0.3324, 0.4993, 0.0596], ["Ga", 0.5005, 0.8341, 0.0584], ["Ga", 0.5, 0.3323, 0.0578], ["Ga", 0.667, 0.6668, 0.0583], ["Ga", 0.8343, 0.0007, 0.0578], ["Ga", 0.6665, 0.1667, 0.0573], ["Ga", 0.8329, 0.499, 0.0579], ["Ga", 0.0004, 0.8336, 0.0579], ["Ga", 0.9986, 0.3331, 0.0581], ["N", 0.0, 0.5, 0.0724], ["N", 0.1667, 0.8333, 0.0724], ["N", 0.0, 0.0, 0.0724], ["N", 0.1667, 0.3333, 0.0724], ["N", 0.3333, 0.6667, 0.0724], ["N", 0.3333, 0.1667, 0.0724], ["N", 0.5, 0.5, 0.0724], ["N", 0.6667, 0.8333, 0.0724], ["N", 0.5, 0.0, 0.0724], ["N", 0.6667, 0.3333, 0.0724], ["N", 0.8333, 0.6667, 0.0724], ["N", 0.8333, 0.1667, 0.0724], ["Ga", 0.0, 0.5, 0.1162], ["Ga", 0.1667, 0.8333, 0.1162], ["Ga", 0.0, 0.0, 0.1162], ["Ga", 0.1667, 0.3333, 0.1162], ["Ga", 0.3333, 0.6667, 0.1162], ["Ga", 0.3333, 0.1667, 0.1162], ["Ga", 0.5, 0.5, 0.1162], ["Ga", 0.6667, 0.8333, 0.1162], ["Ga", 0.5, 0.0, 0.1162], ["Ga", 0.6667, 0.3333, 0.1162], ["Ga", 0.8333, 0.6667, 0.1162], ["Ga", 0.8333, 0.1667, 0.1162], ["N", 0.1667, 0.6667, 0.1305], ["N", 0.3333, 1.0, 0.1305], ["N", 0.1667, 0.1667, 0.1305], ["N", 0.3333, 0.5, 0.1305], ["N", 0.5, 0.8333, 0.1305], ["N", 0.5, 0.3333, 0.1305], ["N", 0.6667, 0.6667, 0.1305], ["N", 0.8333, 1.0, 0.1305], ["N", 0.6667, 0.1667, 0.1305], ["N", 0.8333, 0.5, 0.1305], ["N", 0.0, 0.8333, 0.1305], ["N", 1.0, 0.3333, 0.1305], ["Ga", 0.1667, 0.6667, 0.1743], ["Ga", 0.3333, 1.0, 0.1743], ["Ga", 0.1667, 0.1667, 0.1743], ["Ga", 0.3333, 0.5, 0.1743], ["Ga", 0.5, 0.8333, 0.1743], ["Ga", 0.5, 0.3333, 0.1743], ["Ga", 0.6667, 0.6667, 0.1743], ["Ga", 0.8333, 1.0, 0.1743], ["Ga", 0.6667, 0.1667, 0.1743], ["Ga", 0.8333, 0.5, 0.1743], ["Ga", 0.0, 0.8333, 0.1743], ["Ga", 1.0, 0.3333, 0.1743], ["N", 0.0, 0.5, 0.1886], ["N", 0.1667, 0.8333, 0.1886], ["N", 0.0, 0.0, 0.1886], ["N", 0.1667, 0.3333, 0.1886], ["N", 0.3333, 0.6667, 0.1886], ["N", 0.3333, 0.1667, 0.1886], ["N", 0.5, 0.5, 0.1886], ["N", 0.6667, 0.8333, 0.1886], ["N", 0.5, 0.0, 0.1886], ["N", 0.6667, 0.3333, 0.1886], ["N", 0.8333, 0.6667, 0.1886], ["N", 0.8333, 0.1667, 0.1886], ["Ga", 0.0, 0.5, 0.2324], ["Ga", 0.1667, 0.8333, 0.2324], ["Ga", 0.0, 0.0, 0.2324], ["Ga", 0.1667, 0.3333, 0.2324], ["Ga", 0.3333, 0.6667, 0.2324], ["Ga", 0.3333, 0.1667, 0.2324], ["Ga", 0.5, 0.5, 0.2324], ["Ga", 0.6667, 0.8333, 0.2324], ["Ga", 0.5, 0.0, 0.2324], ["Ga", 0.6667, 0.3333, 0.2324], ["Ga", 0.8333, 0.6667, 0.2324], ["Ga", 0.8333, 0.1667, 0.2324], ["N", 0.1667, 0.6667, 0.2467], ["N", 0.3333, 1.0, 0.2467], ["N", 0.1667, 0.1667, 0.2467], ["N", 0.3333, 0.5, 0.2467], ["N", 0.5, 0.8333, 0.2467], ["N", 0.5, 0.3333, 0.2467], ["N", 0.6667, 0.6667, 0.2467], ["N", 0.8333, 1.0, 0.2467], ["N", 0.6667, 0.1667, 0.2467], ["N", 0.8333, 0.5, 0.2467], ["N", 0.0, 0.8333, 0.2467], ["N", 1.0, 0.3333, 0.2467], ["H", 0.3333, 1.0, 0.2695], ["H", 0.1667, 0.1667, 0.2695], ["H", 0.3333, 0.5, 0.2695], ["H", 0.5, 0.8333, 0.2695], ["H", 0.6667, 0.6667, 0.2695], ["H", 0.6667, 0.1667, 0.2695], ["H", 0.8333, 0.5, 0.2695], ["H", 0.0, 0.8333, 0.2695], ["H", 1.0, 0.3333, 0.2695], ["Lu", 0.1298, 0.4723, 0.8857], ["Lu", 0.4832, 0.6304, 0.8839], ["O", 0.6765, 0.3353, 0.6708], ["O", 0.8288, 0.968, 0.9055], ["O", 0.0121, 0.9968, 0.9578], ["O", 0.8536, 0.3717, 0.7267], ["O", 0.3121, 0.6309, 0.9624], ["O", 0.1966, 0.8829, 0.6663], ["Si", 0.165, 0.4872, 0.6811], ["O", 0.3751, 0.3651, 0.7345], ["O", 0.4434, 0.5879, 0.7947], ["Lu", 0.4994, 0.1302, 0.8795], ["O", 0.6248, 0.4405, 0.7983], ["Lu", 0.7241, 0.9077, 0.751], ["O", 0.6187, 0.595, 0.9112], ["O", 0.3648, 0.1557, 0.8376], ["Lu", 0.5195, 0.3819, 0.9327], ["O", 0.8739, 0.7075, 0.835], ["O", 0.3974, 0.0806, 0.787], ["O", 0.8273, 0.8332, 0.7854], ["O", 0.1735, 0.8292, 0.9576], ["Si", 0.3029, 0.4871, 0.9501], ["Lu", 0.2536, 0.5397, 0.8183], ["Si", 0.2699, 0.0435, 0.8113], ["O", 0.8721, 0.4945, 0.9002], ["O", 0.9081, 0.1239, 0.7571], ["O", 0.6778, 0.8376, 0.9605], ["Lu", 0.4223, 0.9305, 0.7575], ["O", 0.851, 0.8962, 0.7143], ["O", 0.5428, 0.2367, 0.7303], ["Lu", 0.2532, 0.2324, 0.8655], ["O", 0.4476, 0.2838, 0.8915], ["O", 0.13, 0.0805, 0.7223], ["O", 0.8318, 0.1611, 0.9574], ["O", 0.3388, 0.7338, 0.7351], ["O", 0.1668, 0.0752, 0.7902], ["O", 0.4409, 0.4833, 0.9623], ["O", 0.8654, 0.696, 0.6674], ["Lu", 0.8161, 0.325, 0.9308], ["Lu", 0.8739, 0.5309, 0.8544], ["Lu", 0.3383, 0.805, 0.9331], ["O", 0.9673, 0.2619, 0.8181], ["O", 0.162, 0.4775, 0.7166], ["Lu", 0.5034, 0.3611, 0.6978], ["O", 0.1844, 0.89, 0.8267], ["Lu", 0.573, 0.8751, 0.8286], ["O", 0.1587, 0.4891, 0.7755], ["O", 0.9766, 0.8154, 0.9035], ["O", 0.1628, 0.344, 0.9607], ["O", 0.9599, 0.281, 0.8968], ["Lu", 0.4754, 0.8079, 0.6967], ["Lu", 0.1182, 0.6329, 0.7467], ["O", 0.7958, 0.9947, 0.838], ["Lu", 0.039, 0.883, 0.6998], ["Lu", 0.8875, 0.8838, 0.8649], ["O", 0.6744, 0.1494, 0.9021], ["Lu", 0.1915, 0.0106, 0.9302], ["O", 0.367, 0.7275, 0.8459], ["O", 0.9288, 0.5695, 0.7778], ["O", 0.0174, 0.0198, 0.6668], ["O", 0.4979, 0.8073, 0.9055], ["Lu", 0.9332, 0.3173, 0.7732], ["O", 0.1563, 0.3438, 0.6683], ["O", 0.3046, 0.6319, 0.6685], ["Lu", 0.2296, 0.7889, 0.8626], ["O", 0.5662, 0.895, 0.7832], ["Lu", 0.6571, 0.6411, 0.8081], ["O", 0.7224, 0.2542, 0.7805], ["Lu", 0.9959, 0.6577, 0.9311], ["O", 0.1563, 0.1512, 0.9056], ["O", 0.6025, 0.9873, 0.7248], ["O", 0.3195, 0.9538, 0.8984], ["Si", 0.3408, 0.0094, 0.681], ["O", 0.6306, 0.8196, 0.6667], ["Lu", 0.0028, 0.7762, 0.7928], ["O", 0.3202, 0.9895, 0.7165], ["O", 0.9817, 0.4865, 0.9581], ["O", 0.5686, 0.055, 0.8425], ["O", 0.0314, 0.4988, 0.6671], ["O", 0.1701, 0.6671, 0.9041], ["Lu", 0.3619, 0.5457, 0.7485], ["O", 0.8438, 0.6636, 0.9605], ["Lu", 0.9996, 0.1539, 0.9301], ["Lu", 0.9655, 0.0728, 0.8048], ["O", 0.1948, 0.8208, 0.7706], ["O", 0.2711, 0.4337, 0.8569], ["O", 0.7325, 0.3221, 0.8489], ["O", 0.4972, 0.9721, 0.9586], ["O", 0.8326, 0.163, 0.6735], ["Lu", 0.7877, 0.7758, 0.9319], ["O", 0.6333, 0.722, 0.8492], ["O", 0.5259, 0.5187, 0.6679], ["O", 0.3021, 0.4907, 0.9143], ["O", 0.3653, 0.1608, 0.6688], ["O", 0.0638, 0.0595, 0.8459], ["Lu", 0.6597, 0.9795, 0.9298], ["O", 0.5605, 0.7069, 0.7271], ["O", 0.0102, 0.6928, 0.7173], ["O", 0.6611, 0.3405, 0.9569], ["O", 0.4741, 0.992, 0.6694], ["Lu", 0.6877, 0.1881, 0.7043], ["Lu", 0.8131, 0.181, 0.8574], ["Lu", 0.587, 0.2382, 0.8131], ["O", 0.3469, 0.1795, 0.9565], ["Lu", 0.985, 0.1286, 0.702], ["O", 0.6984, 0.5263, 0.7169], ["Lu", 0.3077, 0.1553, 0.7474], ["Lu", 0.8706, 0.524, 0.6916], ["O", 0.0816, 0.5677, 0.8474], ["Lu", 0.7218, 0.4265, 0.7568], ["Lu", 0.6958, 0.7003, 0.6934]]}, "definitions": "The barrier for holes is the channel's valence edge less the insulator's, and that for electrons is the insulator's conduction edge less the channel's. By our own rule, the glass's valence edge passes over one filled level for every 20 anions, which in oxides usually puts it 0.2 to 0.7 eV under the highest, and with nitrogen can put it further. Its conduction edge passes over up to as many empty levels that are spread over fewer than ten atoms.", "run_times": ["r²SCAN and HSE06 on the channel's crystal (4 atoms): 11 s on 16 vCPUs (Intel Xeon).", "melt, quench and vibrations of the glass with PET-MAD, 6 runs (102 atoms): 2,100 to 2,197 s each on 4 vCPUs (AMD EPYC).", "r²SCAN relaxation of the glass in the DFT code, 6 runs (102 atoms): 210 to 1,377 s each on 16 vCPUs (AMD EPYC, Intel Xeon).", "levels of the glass in the DFT code, once with HSE06 and twice with dielectric-dependent PBE0, 6 runs (102 atoms): 785 to 1,165 s each on 16 vCPUs (AMD EPYC, Intel Xeon).", "melt and quench of the insulator on the channel with PET-MAD, 10 runs (279 atoms): 809 to 3,056 s each on 16 vCPUs (AMD EPYC, Intel Xeon).", "r²SCAN relaxation of the stack in the DFT code, 10 runs (369 atoms): 458 to 1,042 s each on 16 vCPUs (Intel Xeon)."]}